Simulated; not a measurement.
{"formula": "CuSO4·H2O", "space_group": "P-1", "property": "lattice thermal conductivity", "of": {"temperature_K": 300}, "method": {"name": "the phonons' Boltzmann equation with three-phonon, four-phonon and isotope scattering but none by spins, and wave-like tunnelling between branches, on forces from r²SCAN", "program": "The DFT code, and phono3py 4.13, with our own scripts for the force constants, the four-phonon rates and the isotopes' scattering", "known_error": "In our test of r²SCAN near 300 K on 44 crystals that are bonded in three dimensions, it lay typically 13% above single crystals' measured values and 50% above polycrystals', and one in ten was off by a factor of 2. None of those was a metal or a magnet, or held hydrogen. Our first tests had four-phonon rates from the quartic constants alone. With this record's method, on r²SCAN's or r²SCAN+rVV10's forces from the DFT code, 68 crystals' conductivities near 300 K lay a median of 12% above their measured values, and missed them by a factor of 1.3 on average. Most of those have no molecular ion."}, "notes": ["The conductivity is a mean over directions, for the perfect lattice as it is at 0 K, whether or not that survives to this temperature.", "The force constants were fitted to the forces in 70 randomly displaced supercells, with Born charges found by perturbation theory with PBEsol+U, on the crystal as relaxed in that, with a U of 7 eV on Cu.", "The forces are those of the antiferromagnetic state that was calculated, at 0 K. Heat that the spins carry is left out, and so is their scattering of phonons. That scattering would lower the lattice's part, above all where the spins are disordered. In our test at 300 K, MnF₂, MnO and MnTe, and NiO and Fe₂O₃ with a U, came out at 0.7 to 1.4 times their measured conductivities, but Cr₂O₃ at 3.4 times.", "The strongest bonds set the cubic forces' share, which says little of a loosely held atom.", "The carriers' medians are weighted by the heat that each mode carries, and that of the free path needn't be the product of the other two. These medians follow whichever modes still carry the heat, so more scattering can raise them.", "Branches are counted from the lowest at each wavevector.", "The phonons' mesh has 405 wavevectors, and a listed mode's share of the heat is that of all its equivalent wavevectors together. The modes nearest Γ also stand for the longer waves that the mesh misses, so their shares, and those of the lowest frequencies, depend on the mesh.", "Tunnelling between branches is in the conductivity, and is left out of the shares of the heat and of the medians.", "Hydrogen's zero-point motion is large, and its effect on the force constants is left out. In our test, r²SCAN gave LiH 1.5 times its measured conductivity, and NaH 3 times a pressed pellet's.", "An element's sites are numbered in the order in which the structure lists them.", "The heat capacity and the diffusivity too are the vibrations' alone.", "Wavevectors q are in the reciprocal axes of the conventional cell.", "The remaining notes are on the crystal's structure and ground state.", "r²SCAN can choose the wrong magnetic order, or give one to a crystal that really has none."], "caution": "The crystal's structure or ground state is in some doubt; see the notes after the results.", "structure": {"cell": {"a": 5.002, "b": 5.213, "c": 7.647, "alpha": 110.36, "beta": 107.89, "gamma": 87.95}, "sites": [["Cu", "1a", 0, 0, 0], ["Cu", "1h", 0.5, 0.5, 0.5], ["H", "2i", 0.006, 0.451, 0.6746], ["H", "2i", 0.1915, 0.58, 0.2111], ["S", "2i", 0.3879, 0.0796, 0.7611], ["O", "2i", 0.1493, 0.4635, 0.2787], ["O", "2i", 0.254, 0.1778, 0.918], ["O", "2i", 0.2792, 0.211, 0.6156], ["O", "2i", 0.301, 0.8394, 0.1487], ["O", "2i", 0.338, 0.7768, 0.6746]], "relaxed_in": "r²SCAN", "starting_structure": "a measured one from the Crystallography Open Database"}, "values": {"conductivity_W_per_m_K": 2.7, "conductivity_by_axis_W_per_m_K": {"a": 3.8, "b": 2.2, "c": 2.2}, "principal_conductivities_W_per_m_K": [2.0, 2.2, 3.9], "isotopically_pure_conductivity_W_per_m_K": 2.7, "conductivity_in_100_nm_grains_W_per_m_K": 2.2, "conductivity_by_axis_within_one_100_nm_grain_W_per_m_K": {"a": 3.2, "b": 1.8, "c": 1.9}, "frequency_below_which_heat_is_carried_in_100_nm_grains_cm-1": {"50%": 66, "90%": 183}, "percent_of_heat_by_the_lowest_three_branches_in_100_nm_grains": 69, "lattice_thermal_diffusivity_mm2_per_s": 1.1, "isochoric_heat_capacity_MJ_per_m3_K": 2.42, "heat_carriers": {"median_free_path_nm": 14, "median_speed_km_per_s": 2.5, "median_lifetime_ps": 5.0, "percent_of_heat_capacity_that_carries_half_the_heat": 1.2}, "frequency_below_which_heat_is_carried_cm-1": {"50%": 60, "90%": 157}, "percent_of_heat_by_frequency_cm-1": {"0 to 25": 7, "25 to 50": 30, "50 to 75": 29, "75 to 100": 11, "100 to 125": 7, "125 to 150": 5, "150 to 175": 2, "175 to 200": 2, "200 to 225": 1, "225 to 250": 1, "over 250": 5}, "percent_of_heat_by_branch": {"1": 23, "2": 27, "3": 24, "4": 4, "5": 2, "6": 4, "7 to 54": 17}, "modes_that_carry_the_most_heat": [{"branch": 3, "at": "q = (1/9, 0, 0)", "equivalent_wavevectors": 2, "frequency_cm-1": 48, "speed_km_per_s": 5.8, "lifetime_ps": 12, "percent_of_heat": 3.5}, {"branch": 3, "at": "q = (1/9, 0, −1/5)", "equivalent_wavevectors": 2, "frequency_cm-1": 54, "speed_km_per_s": 5.2, "lifetime_ps": 8.9, "percent_of_heat": 2.3}, {"branch": 2, "at": "q = (0, 0, 1/5)", "equivalent_wavevectors": 2, "frequency_cm-1": 29, "speed_km_per_s": 3.1, "lifetime_ps": 22, "percent_of_heat": 2.1}, {"branch": 3, "at": "q = (0, 1/9, −1/9)", "equivalent_wavevectors": 2, "frequency_cm-1": 37, "speed_km_per_s": 4.7, "lifetime_ps": 12, "percent_of_heat": 2.0}, {"branch": 2, "at": "q = (0, 1/9, 4/45)", "equivalent_wavevectors": 2, "frequency_cm-1": 28, "speed_km_per_s": 2.6, "lifetime_ps": 30, "percent_of_heat": 1.9}, {"branch": 2, "at": "q = (1/9, 0, 0)", "equivalent_wavevectors": 2, "frequency_cm-1": 25, "speed_km_per_s": 3.2, "lifetime_ps": 20, "percent_of_heat": 1.8}, {"branch": 3, "at": "q = (0, 1/9, 4/45)", "equivalent_wavevectors": 2, "frequency_cm-1": 46, "speed_km_per_s": 4.5, "lifetime_ps": 8.8, "percent_of_heat": 1.7}, {"branch": 1, "at": "q = (−1/9, 1/9, 4/45)", "equivalent_wavevectors": 2, "frequency_cm-1": 33, "speed_km_per_s": 3.0, "lifetime_ps": 21, "percent_of_heat": 1.6}], "heat_capacity_weighted_anharmonic_linewidth_percent_of_frequency": 3.1, "cubic_forces_at_classical_thermal_displacements_percent_of_harmonic": 16, "four_phonon_percent_of_heat_carrying_phonons_scattering": 14, "tunnelling_percent_of_conductivity": 12}, "ground_state": {"method": "r²SCAN", "program": "dft", "energy_above_hull_meV_per_atom": 0, "magnetic_order": "antiferromagnetic"}, "notes_on_the_results": {"notes": ["The isotopes' scattering is by Tamura's formula, with each atom's density of modes from our own sum over 18,518 wavevectors, in place of phono3py's widths.", "The four-phonon rates are our own sum of the golden rule. Beside the quartic constants, their amplitude has the cubic ones in second order, which cancel much of the quartic term where stiff bonds swing.", "Resonances, which the three-phonon rates already count, are subtracted from the four-phonon ones, and a rate that then falls below zero is set to zero.", "The direction of the lowest principal value lies 22° from c.", "The mean conductivity may not be converged, since in the relaxation-time approximation it changes by 17% between a coarser mesh of phonons and this one.", "The values along a and c are rough, since in the relaxation-time approximation they change by up to 22% between a coarser mesh of phonons and this one.", "The conductivity would be 16% higher without four-phonon scattering, and 1% lower in the relaxation-time approximation.", "Our own correction for the longest sound waves, which phono3py's mesh samples poorly, gives 13% of the conductivity.", "The grains' walls are taken to scatter every phonon. The conductivity in grains includes 0.32 W/(m K) of tunnelling, which was calculated again with the walls' scattering added to the modes' widths. The values by axis within one grain include tunnelling.", "Tunnelling isn't calculated again for the mean values without four-phonon scattering and with one isotope of each element, but is held at 0.32 W/(m K).", "By the fitted force constants, the lowest optical mode at Γ is 84 cm⁻¹, with 85% of its kinetic energy on O (37% on O3 and 22% on O5) and 14% on S; and the lowest mode of the waves that double the cell, at q = (0, 1/2, 0), is 48 cm⁻¹, moving the atoms mostly along a, with 47% of its kinetic energy on O (20% on O2 and 15% on O4), 34% on Cu (34% on Cu1) and 18% on S. A mode can be low because its atoms are heavy, so these shares needn't show which atom is held most loosely.", "A separate calculation of its harmonic spectrum, by frozen waves, found no imaginary mode at its own wavevectors.", "The remaining notes are on the crystal's structure and ground state.", "Without a U, the gap in r²SCAN of a compound with moments on an open d shell can be several times too narrow."]}, "run_times": {"this_property": ["Drawing of randomly displaced supercells: 6 s on 4 vCPUs (AMD EPYC).", "r²SCAN single point, 74 runs (spin-polarised): from 26 s (108 atoms, 2×2×2 k-mesh) to 97 s (180 atoms, 9 k-points) on 16 vCPUs (AMD EPYC), summing to 71 min.", "PBEsol+U single point, 3 runs (36 atoms, spin-polarised): from 9 s (30 k-points) to 39 s (120 k-points) on 16 vCPUs (AMD EPYC), summing to 59 s.", "PBEsol+U search for the lowest filling of the orbitals (36 atoms, 8 k-points, spin-polarised, light settings): 14 s on 4 vCPUs (AMD EPYC).", "PBEsol+U relaxation (36 atoms, 30 k-points, spin-polarised, 11 steps): 31 s on 16 vCPUs (AMD EPYC).", "PBEsol+U single point with band energies, 2 runs (36 atoms, 120 k-points, spin-polarised): 21 s (bands at 16 k-points) and 56 s (bands at 115 k-points) on 16 vCPUs (AMD EPYC).", "PBEsol+U DFPT permittivity and Born charges with their ground state (36 atoms, 60 k-points, further k-points of its own for the field's response, spin-polarised): 86 s on 16 vCPUs (AMD EPYC).", "phono3py and our own script, phonon Boltzmann transport with three-phonon scattering and randomly sampled four-phonon processes, after a fit of force constants to given forces (18 atoms, 405 three-phonon q-points): 57 min on 16 vCPUs (AMD EPYC).", "Together these used 35 vCPU-hours."]}}